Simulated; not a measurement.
{"step": "CH3NHCH2CH2N(CH3)CH3* → CH3N(CH3)CH2CH2NCH3* + H*", "face": "NiAl(100)", "about": "Part of a network of reactions for the thermal atomic layer deposition of NiAl on itself. The slab was cut from the crystal at rev-vdW-DF2's lattice (a = 2.881 Å), and is 8.6 Å thick, with its lowest 57% of atoms held and Al outermost. In rev-vdW-DF2 its surface energy is 26% above that of the lowest face that was tried, (110), at chemical potentials midway between those of the film's equilibria with its two neighbouring solids. In rev-vdW-DF2's tests of this slab with Cl, CO and an adatom, a finer k-mesh than the energies' moved an energy of adsorption by up to 0.02 eV (1.4%), a wider cell (where the site was the same) by 0.007 eV (0.4%), and more held layers by 0.03 eV (1.9%), where the percentages are of those energies' mean size.", "method": "Plane-wave PAW DFT in our DFT code. rev-vdW-DF2 made the structures and vibrations, from starts that learned potentials proposed, and r²SCAN+rVV10, optB88-vdW and RPBE are single points on those structures. optB88-vdW is close kin to rev-vdW-DF2, so their agreement shows little, and RPBE has no dispersion, so it binds large fragments too weakly. A star marks what is adsorbed. Each fragment is alone in its cell on a clean face, where a film that grows is crowded and rough. Energies are electronic, with no zero-point energy unless they say so. The slab is Al48Ni36, with its lowest 48 atoms held, in a cell of 1.00 nm² by 25 Å, with a dipole correction. Its k-mesh is 2×2 shifted for structures and 3×3 shifted for energies, which are extrapolated from a Gaussian smearing of 0.2 eV. Each energy had a search for lower electronic states. rev-vdW-DF2's also tested for a magnet, and the other methods have spin only where it found one. Wavenumbers are with the slab held still, so by the reduced mass the stretch of a bond to one of its atoms is too low, by up to about half where that atom is much the lighter. Reactants and products are each at their lowest found, and apart, from runs that aren't among those timed here. Free molecules and solids were relaxed in rev-vdW-DF2 too, in cells and meshes of their own, and each method has one cutoff for them and the slab. Atoms count as bonded within 1.22 times the sum of their covalent radii plus 0.1 Å, and hollows of different stacking aren't told apart.", "search": "The learned potential PET-MAD began 18 scans and 40 guesses with the bonds half made, and refined the lowest, which it also tried at 24 other places. Another learned potential climbed from 32 copies of the lowest tops. DFT tried 4 of the lowest paths, and a lower one may exist. Moves between sites and conformers are taken to be faster than the step. One calculator jumped between all these structures, which is the likely cause of any warning on its trajectory's energy.", "known_errors": ["Against 15 barriers of small molecules on Ru, Rh, Ir and NiAl, derived from measurements (three are those of functionals that match molecular beams, one of them RPBE), the mean absolute error was 0.41 eV (46% of the mean size) in rev-vdW-DF2, 0.50 (55%) in r²SCAN+rVV10, 0.35 (39%) in optB88-vdW and 0.16 (18%) in RPBE. On average rev-vdW-DF2 put the 7 from the gas 0.56 eV (77%) too low, the 5 splittings on the surface 0.29 eV (31%) too low and the 3 recombinations 0.28 eV (22%) too high. In rev-vdW-DF2, 29 differences between them of over 0.2 eV (0.87 on average) were 58% off, and 86% had the right sign. So rev-vdW-DF2 missed our pass mark (0.2 eV and 25%, with differences under 50% off and 85% right in sign). RPBE met it. Trends between faces are barely tested. No measured case had a halogen, a precursor or a large ligand, or was on Mo or a silicide.", "A random 162 steps were searched again on PET-MAD alone, about three times as hard and from another seed. In rev-vdW-DF2 its top was over 0.1 eV lower (about 14% of a typical barrier) in 24, and that much higher in 11. Only 10 of the lower ones were converged saddles that lead to the products, and those were at most 0.5 eV lower.", "As a test of the program alone, VASP made r²SCAN+rVV10 single points on the same structures for 1099 steps of smaller fragments without spin. Its barriers differed from our DFT code's by a mean 0.004 eV (0.6% of their mean size), and by at most 0.03."], "outcome": "The top is a saddle that was converged on DFT's forces, with a negative curvature along its mode. DFT relaxations from its two sides gave the structures before and after it. Those could stop at 0.05 eV/Å, so either may be a shelf and no true minimum.", "top_above_the_reactants_eV": {"rev-vdW-DF2": 0.71, "r²SCAN+rVV10": 0.8, "optB88-vdW": 0.7, "RPBE": 0.8, "range": "0.10 eV, 13% of their mean size (0.10 eV without RPBE)"}, "top_above_the_free_molecule_eV": {"rev-vdW-DF2": -1.38, "r²SCAN+rVV10": -1.43, "optB88-vdW": -1.46, "RPBE": 0.18, "range": "1.64 eV, 147% of their mean size (0.08 eV without RPBE)", "signs": "differ, but only by RPBE's"}, "reaction_energy_eV": {"rev-vdW-DF2": -0.73, "r²SCAN+rVV10": -0.79, "optB88-vdW": -0.81, "RPBE": -0.57, "range": "0.24 eV, 33% of their mean size (0.08 eV without RPBE)", "signs": "agree"}, "rates": {"about": "By transition-state theory, at kT/h over the highest in free energy of the top and the two sides, with no tunnelling, diffusion or count of equivalent paths. Where two fragments meet, a constant is per site, and is to be multiplied by both coverages. The adsorbate's atoms vibrate harmonically on a rigid slab, with imaginary modes and those under 50 cm⁻¹ raised to that, which understates the entropy of what is loosely bound.", "°C": [200, 300, 400], "forward": {"rev-vdW-DF2_zero_point_change_to_the_top_eV": -0.24, "rev-vdW-DF2_prefactor_over_the_top_at_300_°C_per_s": "2.2e+13", "log10_rate_constant_per_s": {"rev-vdW-DF2": [8.3, 9.2, 9.9], "r²SCAN+rVV10": [7.3, 8.5, 9.3], "optB88-vdW": [8.4, 9.3, 10.0], "RPBE": [7.3, 8.4, 9.3], "range": [1.1, 0.9, 0.7], "range_without_RPBE": [1.1, 0.8, 0.7]}}, "backward": {"rev-vdW-DF2_zero_point_change_to_the_top_eV": -0.06, "rev-vdW-DF2_prefactor_over_the_top_at_300_°C_per_s": "3.1e+13", "log10_rate_constant_per_s": {"rev-vdW-DF2": [-1.3, 1.3, 3.2], "r²SCAN+rVV10": [-2.9, 0.0, 2.1], "optB88-vdW": [-2.0, 0.8, 2.7], "RPBE": [-0.6, 1.9, 3.7], "range": [2.3, 1.9, 1.6], "range_without_RPBE": [1.6, 1.3, 1.1]}}, "from_the_gas": {"about": "Of an ideal gas that is trapped at every collision, and then either leaves or takes this step, on 15 sites a nm².", "collisions_per_site_and_s_at_10_Pa": [8000.0, 7300.0, 6700.0], "log10_chance_per_collision": {"rev-vdW-DF2": [0.0, 0.0, 0.0], "r²SCAN+rVV10": [0.0, 0.0, 0.0], "optB88-vdW": [0.0, 0.0, 0.0], "RPBE": [-7.1, -6.9, -6.7], "range": [7.1, 6.9, 6.7], "range_without_RPBE": [0.0, 0.0, 0.0]}}}, "in_rev-vdW-DF2": {"apart": {"CH3NHCH2CH2N(CH3)CH3*": "N to 1 Al (×2)", "CH3N(CH3)CH2CH2NCH3*": "N to 2 Al; N to 1 Al", "H*": "H to 1 Al"}, "along_the_path": {"before": {"eV_against_the_top_on_the_structures_mesh": -0.73, "parting_N5–H6_Å": 1.04, "bonded": "N to 1 Al (×2)"}, "top": {"eV_against_the_top_on_the_structures_mesh": 0.0, "parting_N5–H6_Å": 1.5, "bonded": "N to 1 Al (×2); H to 1 Al"}, "after": {"eV_against_the_top_on_the_structures_mesh": -1.05, "parting_N5–H6_Å": 3.17, "bonded": "N to 1 Al (×2); H to 1 Al"}}, "at_the_top": {"bonds_to_the_slab_Å": {"N5–Al(s)": [1.97], "H6–Al(s)": [1.87], "N13–Al(s)": [2.24]}, "own_bonds_Å": {"C1–N5": 1.46, "N5–C7": 1.46, "C7–C10": 1.53, "C10–N13": 1.5, "N13–C14": 1.49, "N13–C18": 1.49}, "bader_charge_e": -1.09, "bader_charges_e": {"C1": 0.32, "N5": -1.23, "C7": 0.33, "C10": 0.27, "N13": -1.09, "C14": 0.27, "C18": 0.27}, "work_function_eV": {"clean": 4.22, "with_it": 2.94}, "largest_move_of_a_slab_atom_Å": 0.23, "wavenumbers_cm-1": "1245i 62 80 96 105 132 155 179 223 245 262 287 305 324 382 448 469 509 524 781 838 856 902 963 993 1014 1027 1058 1075 1094 1107 1130 1154 1171 1204 1277 1302 1331 1368 1385 1390 1400 1407 1412 1414 1420 1425 1432 1436 1446 2844 2852 2892 2898 2900 2906 2921 2944 2954 2969 2987 2999 3013", "structure_Å": "C1 0.00 0.00 2.84; H2 0.35 0.44 3.79; H3 -0.68 -0.84 3.06; H4 0.88 -0.42 2.32; N5 -0.63 1.02 2.01; H6 0.41 1.99 1.54; C7 -1.44 1.95 2.78; H8 -1.45 2.90 2.21; H9 -0.92 2.18 3.74; C10 -2.87 1.48 3.05; H11 -3.02 0.47 2.65; H12 -3.08 1.45 4.14; N13 -3.90 2.36 2.42; C14 -3.81 3.73 2.99; H15 -2.88 4.22 2.69; H16 -3.87 3.68 4.09; H17 -4.64 4.33 2.60; C18 -5.22 1.82 2.84; H19 -5.33 0.78 2.49; H20 -6.03 2.42 2.41; H21 -5.28 1.83 3.95; Al(s) -1.10 0.69 0.13; Al(s) 0.52 3.15 0.08; Al(s) -3.66 2.36 0.20"}}, "notes": ["No barrier was sought between the gas and its adsorbed state."], "run_times": ["a search for a fragment's poses with the learned potential PET-MAD (105 atoms): 597 s on 16 vCPUs (AMD EPYC).", "a search for a step's saddles with the learned potential PET-MAD (105 atoms): 902 s on 16 vCPUs (Intel Xeon).", "rev-vdW-DF2 search for a saddle and its ends in our DFT code, with the learned potential PET-MAD choosing the steps, 2 runs (105 atoms): 389 to 2,005 s each on 16 vCPUs (Intel Xeon).", "rev-vdW-DF2 relaxation of a slab in our DFT code (84 atoms): 53 s on 16 vCPUs (Intel Xeon).", "rev-vdW-DF2 single point on a slab in our DFT code, with a search for lower electronic states, 3 runs (84 to 105 atoms): 25 to 516 s each on 16 vCPUs (AMD EPYC, Intel Xeon).", "r²SCAN+rVV10 single point on a slab in our DFT code, with a search for lower electronic states, 2 runs (84 to 105 atoms): 214 to 665 s each on 16 vCPUs (Intel Xeon).", "optB88-vdW single point on a slab in our DFT code, with a search for lower electronic states, 2 runs (84 to 105 atoms): 37 to 88 s each on 16 vCPUs (AMD EPYC, Intel Xeon).", "RPBE single point on a slab in our DFT code, with a search for lower electronic states, 2 runs (84 to 105 atoms): 58 to 61 s each on 16 vCPUs (Intel Xeon).", "searches for saddles and their ends with a learned potential, and not DFT (105 atoms): 16 s on one shared H100.", "rev-vdW-DF2 force constants of an adsorbate by finite differences in our DFT code, 4 runs (105 atoms): 345 to 1,261 s each on 16 vCPUs (AMD EPYC, Intel Xeon)."]}